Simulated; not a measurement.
{"formula": "C22H16N2O2", "space_group": "P-1", "property": "Bader charges", "method": {"name": "r²SCAN+rVV10, with Bader's analysis of the density", "program": "our DFT code", "known_error": "In our tests on over 100 crystals, our DFT code's and VASP's mean charges of an element differed by 0.01 e in the median, and by about 0.3 e at most, in perchlorates, where our DFT code's match a calculation with all the electrons."}, "notes": ["Sites are numbered by element in the order of the structure's list, and are given only where an element's atoms differ by 0.05 e or more.", "A Bader charge is not an oxidation state: in a salt it's usually smaller, and in an alloy it also counts how the atoms share the space.", "Our own script averages the atoms' charges, and gives any maximum of the density on a bond between two like atoms of a non-metal or metalloid to those atoms."], "caution": "The crystal's structure or ground state is in some doubt; see the notes after the results.", "structure": {"cell": {"a": 3.825, "b": 6.232, "c": 15.616, "alpha": 94.73, "beta": 91.43, "gamma": 98.74}, "sites": [["C", "2i", 0.0331, 0.413, 0.2883], ["C", "2i", 0.0991, 0.3614, 0.8556], ["C", "2i", 0.1113, 0.7415, 0.2132], ["C", "2i", 0.1814, 0.2431, 0.9316], ["C", "2i", 0.1786, 0.6945, 0.7821], ["C", "2i", 0.1843, 0.6333, 0.2854], ["C", "2i", 0.2409, 0.5835, 0.852], ["C", "2i", 0.2943, 0.3995, 0.4279], ["C", "2i", 0.341, 0.2826, 0.4983], ["C", "2i", 0.4125, 0.7457, 0.3559], ["C", "2i", 0.458, 0.6204, 0.4295], ["H", "2i", 0.044, 0.8499, 0.6399], ["H", "2i", 0.0462, 0.0748, 0.9249], ["H", "2i", 0.1022, 0.3221, 0.9918], ["H", "2i", 0.225, 0.912, 0.2135], ["H", "2i", 0.225, 0.1128, 0.4974], ["H", "2i", 0.2931, 0.8636, 0.7787], ["H", "2i", 0.4098, 0.6675, 0.9051], ["H", "2i", 0.4658, 0.2398, 0.9385], ["O", "2i", 0.44, 0.0623, 0.6457], ["N", "2i", 0.0921, 0.3038, 0.3577]], "relaxed_in": "r²SCAN+rVV10", "starting_structure": "a measured one from the Crystallography Open Database"}, "values": {"mean_charges_e": {"C": 0.16, "H": 0.1, "O": -1.23, "N": -1.36}, "charges_of_unlike_sites_e": {"C1": 0.47, "C2": 0.0, "C3": -0.02, "C4": -0.02, "C5": -0.02, "C6": -0.01, "C7": -0.04, "C8": 0.47, "C9": 0.01, "C10": 0.96, "C11": -0.02, "H1": 0.52, "H2": 0.02, "H3": 0.01, "H4": 0.06, "H5": 0.08, "H6": 0.08, "H7": 0.04, "H8": 0.02}, "mean_basin_volumes_Å3": {"C": 9.4, "H": 6.1, "O": 16.3, "N": 12.8}}, "ground_state": {"method": "r²SCAN+rVV10", "program": "our DFT code", "energy_above_hull_meV_per_atom": 142, "magnetic_order": "none"}, "notes_on_the_results": {"notes": ["The remaining notes are on the crystal's structure and ground state.", "In our tests on crystals of molecules, so narrow a gap in r²SCAN+rVV10 was typically 25 to 40% narrower than HSE06's, which may itself be too narrow."]}, "run_times": {"this_property": ["Our DFT code, r²SCAN+rVV10 single point with Bader charges (42 atoms, 108 k-points): 21 s on 16 vCPUs (AMD EPYC)."]}}